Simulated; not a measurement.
{"formula": "Ti5Al2", "space_group": "C2/m", "property": "altermagnetism and spin splitting", "method": {"name": "r²SCAN", "program": "dft", "known_error": "Its classing of a given order agreed with a second analysis for all 137 antiferromagnets in our tests, so it is as sure as the calculated order and structure."}, "caution": "The crystal's structure or ground state is in some doubt; see the notes after the results.", "structure": {"cell": {"a": 9.408, "b": 3.876, "c": 6.457, "beta": 96.61}, "sites": [["Ti", "2a", 0, 0, 0], ["Ti", "4i", 0.1445, 0, 0.4264], ["Ti", "4i", 0.2819, 0, 0.8568], ["Al", "4i", 0.4284, 0, 0.2874]], "relaxed_in": "r²SCAN", "starting_structure": "a calculated one from the Alexandria database"}, "values": {"is_altermagnet": false, "largest_spin_moment_within_a_sphere_μB": 0.64}, "ground_state": {"method": "r²SCAN", "program": "dft", "energy_above_hull_meV_per_atom": 39, "magnetic_order": "antiferromagnetic"}, "notes_on_the_results": {"notes": ["In the calculated order, spins are opposed in half of the Ti3–Ti3 pairs at 2.79 Å and in half of the Ti2–Ti3 pairs at 2.81 Å. An element's sites are numbered as they come in the structure. The real crystal's pattern can be another.", "It isn't an altermagnet, since a translation takes one spin's atoms to the other's, which makes the two spins' bands the same at every k-point. None of the orders that were searched is one.", "The remaining notes are on the crystal's structure and ground state.", "DFT often gives a metal weak moments that the real one lacks, so this one's may not be real.", "In its magnetic order, a distortion strains the crystal by up to 0.3%, which is averaged out in the structure that is given."]}}